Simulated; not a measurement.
{"property": "hyperfine couplings of a paramagnetic defect, as ESR and ENDOR would see them", "host": "4H-SiC", "formula": "SiC", "defect": "Au on a site of Si", "symbol": "Au_Si", "charge": -1, "spin_S": "1", "lies_on": "the hexagonal site of Si", "method": "Every coupling is calculated by DFT, and not measured, in the plane-wave PAW program VASP 6.6.1 (a patched build), with the tensors as in Szász, Hornos, Marsman and Gali (Phys. Rev. B 88, 075202). Each is under its method's name: the screened hybrid HSE06; DD-PBE0, an unscreened hybrid with a share of 1/ε∞ = 0.151 of exact exchange (with ε∞ from r²SCAN in our DFT code); the meta-GGA r²SCAN; or the GGA PBEsol. With less exact exchange a trapped carrier tends to spread further. The cell has 160 sites, on r²SCAN's lattice from our DFT code, with the Γ point alone, a cutoff of 400 eV and the PAW files Au, C and Si_GW. The starting structure and the spin came from an earlier search over sites, shapes and spins, in r²SCAN and HSE06 in our DFT code. That state was first relaxed more tightly in HSE06 in that program. HSE06 relaxed it at that spin, aiming at forces under 0.05 eV/Å. Each method was then made self-consistent at that one structure and spin, from HSE06's orbitals. To show the one k-point's error, which is probably smaller in the hybrids, PBEsol was also run on a 2×2×2 Monkhorst–Pack mesh. The contact term includes VASP's perturbative term for the core's polarisation at Au and C, which VASP finds with a GGA's potential in every method. It leaves out the frozen core's polarisation at Si. No quadrupole coupling is given for Au, as the field gradient there depends too much on the PAW file or on spin–orbit coupling. No zero-field splitting is given, since this method can't give one for spins on heavier atoms or on separate anions. The calculation is scalar-relativistic, with no spin–orbit coupling, and so has no g shift and no orbital term. It has no vibrations either. Nuclear spins, moments and abundances are from EasySpin's table, after Stone (IAEA INDC(NDS)-0658 and 0650).", "lab_check": "For transition-metal guests' own nuclei, the method missed its check against 28 measured couplings: HSE06's median error in a coupling's size was 39%, with 8 within 30%. DD-PBE0's was 39%, r²SCAN's 51% and PBEsol's 48%. Even the 16 d³ and d⁵ ions of V to Fe, which have little orbital moment, were all too small in size in HSE06, by 30 to 57%. The 5 d⁷ and d⁸ ions of Co, Ni and Cu, whose orbital term is left out, were all too large, by 15 to 216%. For nuclei other than transition-metal guests' own, the method passed its check against 73 measured couplings of 45 centres: HSE06's median error in a coupling's size was 7%, with 65 within 30%. DD-PBE0's was 7%, r²SCAN's 10% and PBEsol's 19%. HSE06's median error in 16 measured quadrupole couplings' sizes was 8%, and 58 of 71 centres had the point group of their source's model. Signs weren't checked, and many of the measured values were read from abstracts or from others' tables. Another 8 measured centres have no finished calculation.", "known_error": "In tests in HSE06 on a few centres, the largest coupling of the atom with the most spin changed by up to 7% in a cell twice as large (5 centres, in SiC, AlN, Si₃N₄ and HfO₂), by up to 3% with a higher cutoff and finer grids (9 centres), and by under 1% when relaxed further (10). In the first two of those tests, weaker couplings changed by up to 11% and 6%. All of those were at the Γ point. For five more centres in smaller cells of InGaZnO₄, In₂O₃ and ZnO, three of them at a mean-value point, the higher cutoff and finer grids changed none by over 4%. In narrower gaps the spin reaches further, and the errors are larger: for Se⁺ in Si, in PBEsol, 512 sites on a mesh changed the nearest Si's coupling by about 20%, and a weaker one by over a factor of two. Each PAW file was tested on a few small radicals or free ions, against all-electron X2C in PySCF in the same functional, with the coupling's operator by our own code. Each isotope below has VASP's error in a for the worst test with s-like spin, and for the worst with pure p or d spin, whose a comes from polarisation alone, where there was such a test. Those errors are percentages of the all-electron HSE06 value, and a positive one lies on the side away from zero. With p or d spin, much of r²SCAN's and PBEsol's difference from HSE06 in a is this error in the core's treatment, so b and the atoms' spins compare the functionals more fairly. The field gradients weren't tested in that way. Quadrupole couplings of B, Zn, Ga, Ge and In may be somewhat off. Searching 47 defects again, with three times the random moves, found a state that was over 0.1 eV lower at 5 of their 154 stable charges (3%), all in oxides.", "definitions": "Couplings are for H = S·A·I, with the state's whole spin S, and include the sign of the isotope's magnetic moment. The isotropic part a is the contact term. The axial part b is half of the dipolar principal value of largest size, so an axial tensor has a + 2b along its axis and a − b across it. At g = 2, 28.0 MHz splits a line by 1 mT. Vzz is the electric field gradient's principal value of largest size, and η is |Vxx − Vyy|/|Vzz|. In the methods other than HSE06, b and Vzz are from the principal values whose axes lie nearest to HSE06's. An atom's spin is the net spin, in electrons, of all the space that is nearer to it than to any other atom, so a vacancy's is shared among its neighbours. The parts by angular momentum are those within its PAW sphere, which misses much of a diffuse orbital and can take in some of a neighbour's. Places are in Å from the defect's middle. They and the axes are in the Cartesian frame of the primitive cell below. A small v is a vacancy.", "notes": ["Another state, with S = 0, was relaxed too, and in HSE06 lies 0.06 eV above this one, which is too close to tell which is the ground state.", "Spin lies in the d shell of Au. Except in high-spin d⁵ and octahedral d³, the missing orbital term can change its couplings by up to a factor of three, or even their sign."], "structure_in_HSE06": {"in_words": "One Au lies on a 4-fold site of Si, with 4 C at 2.12 to 2.14 Å.", "atoms_as_element_x_y_z_spin": ["Au 0.00 0.00 0.00 0.45", "C 0.01 0.00 2.12 0.03", "C 0.01 1.98 -0.79 0.33", "C -1.72 -0.99 -0.79 0.33", "C 1.72 -0.99 -0.79 0.33"]}, "spin_on_all_atoms_by_element": {"HSE06": {"Au": 0.45, "C": 1.37, "Si": 0.18}, "DD-PBE0": {"Au": 0.45, "C": 1.35, "Si": 0.2}, "r²SCAN": {"Au": 0.44, "C": 1.39, "Si": 0.17}, "PBEsol": {"Au": 0.42, "C": 1.34, "Si": 0.24}, "PBEsol on the mesh": {"Au": 0.43, "C": 1.32, "Si": 0.25}}, "isotopes": {"¹⁹⁷Au": {"I": "3/2", "γ/2π_MHz/T": 0.741, "Q_barn": 0.547, "natural_abundance_percent": 100.0, "tests_on_radicals": {"with pure d spin": {"all_electron_a_in_HSE06_MHz": -179, "VASP's_error_percent": {"HSE06": -9, "PBEsol": 14}}, "with s-like spin": {"all_electron_a_in_HSE06_MHz": 2786, "VASP's_error_percent": {"HSE06": 5, "r²SCAN": 8, "PBEsol": 12}}, "VASP's_error_in_b_in_HSE06_percent": 25}}, "¹³C": {"I": "1/2", "γ/2π_MHz/T": 10.708, "natural_abundance_percent": 1.07, "tests_on_radicals": {"with s-like spin": {"all_electron_a_in_HSE06_MHz": 288, "VASP's_error_percent": {"HSE06": 1, "r²SCAN": 9, "PBEsol": 5}}, "with pure p spin": {"all_electron_a_in_HSE06_MHz": 83.2, "VASP's_error_percent": {"HSE06": 5, "r²SCAN": 40, "PBEsol": 19}}, "VASP's_error_in_b_in_HSE06_percent": 3}}, "²⁹Si": {"I": "1/2", "γ/2π_MHz/T": -8.465, "natural_abundance_percent": 4.6832, "tests_on_radicals": {"with s-like spin": {"all_electron_a_in_HSE06_MHz": -416, "VASP's_error_percent": {"HSE06": 1, "r²SCAN": -5, "PBEsol": 2}}, "with pure p spin": {"all_electron_a_in_HSE06_MHz": -145, "VASP's_error_percent": {"HSE06": 3, "r²SCAN": -15, "PBEsol": 8}}, "VASP's_error_in_b_in_HSE06_percent": -1}}}, "about_the_shells": "No symmetry was imposed on the runs. The approximate point group has those of the crystal's operations that keep the nearby atoms within 0.07 Å (0.2 Å in a flexible network, if its bonds match), and the main spins and their couplings within 15%, in HSE06 or on a mesh if one was run. Spins and tensors are averaged over it, since the supercell and its k-point often have less symmetry than the defect. Where they split like nuclei by more than that, the group found is too low. A shell is the nuclei of one element that lie about as far from the defect's middle and whose principal values match within about 5% of the largest, by symmetry or by chance. Its values are their mean, and its place, neighbours and axis are those of one of them. Only the defect's own atoms, those with the most spin and the most strongly coupled are given, and none that lies nearly as close to the defect's image in the next cell. The values are for one frozen structure, whose spin can be gathered on fewer atoms than ESR finds. A real centre that hops or tunnels between like distortions shows their average, and one on another of the host's sites may differ.", "approximate_point_group": "C3v", "shells": [{"nucleus": "¹⁹⁷Au", "count": 1, "role": "the defect's own and the one with the most spin in HSE06", "place_Å": "0.00 0.00 0.00", "neighbours": "4 C at 2.12 to 2.14 Å", "spin_on_each_atom": {"HSE06": 0.452, "DD-PBE0": 0.448, "r²SCAN": 0.442, "PBEsol": 0.424, "PBEsol on the mesh": 0.432}, "spin_in_its_sphere_in_HSE06": {"s": -0.011, "p": 0.156, "d": 0.264}, "isotropic_a_MHz": {"HSE06": -68.1, "DD-PBE0": -56.8, "r²SCAN": -61.6, "PBEsol": -30.6, "PBEsol on the mesh": -30.3}, "core's_part_of_a_in_HSE06_MHz": -21.4, "axial_b_MHz": {"HSE06": -11.3, "DD-PBE0": -11.1, "r²SCAN": -10.9, "PBEsol": -10.3, "PBEsol on the mesh": -10.2}, "principal_values_in_HSE06_MHz": [-90.7, -56.7, -56.7], "axis_of_b_in_HSE06": "0.00 0.00 1.00"}, {"nucleus": "¹³C", "count": 3, "place_Å": "-1.72 -0.99 -0.79", "from_the_nearest_atom_with_the_most_spin_Å": 2.14, "neighbours": "3 Si at 1.83 to 1.84 Å and 1 Au at 2.14 Å", "spin_on_each_atom": {"HSE06": 0.33, "DD-PBE0": 0.318, "r²SCAN": 0.324, "PBEsol": 0.29, "PBEsol on the mesh": 0.285}, "spin_in_its_sphere_in_HSE06": {"s": 0.011, "p": 0.177}, "isotropic_a_MHz": {"HSE06": 19.9, "DD-PBE0": 16.9, "r²SCAN": 28.7, "PBEsol": 12.7, "PBEsol on the mesh": 13.7}, "core's_part_of_a_in_HSE06_MHz": -18.5, "axial_b_MHz": {"HSE06": 14.5, "DD-PBE0": 14.0, "r²SCAN": 14.7, "PBEsol": 12.2, "PBEsol on the mesh": 12.0}, "principal_values_in_HSE06_MHz": [48.9, 6.96, 3.66], "axis_of_b_in_HSE06": "0.85 0.49 0.22"}, {"nucleus": "¹³C", "count": 6, "place_Å": "-4.64 -0.89 -0.69", "from_the_nearest_atom_with_the_most_spin_Å": 4.78, "neighbours": "4 Si at 1.87 to 1.89 Å", "spin_on_each_atom": {"HSE06": 0.036, "DD-PBE0": 0.037, "r²SCAN": 0.038, "PBEsol": 0.041, "PBEsol on the mesh": 0.037}, "spin_in_its_sphere_in_HSE06": {"s": 0.003, "p": 0.021}, "isotropic_a_MHz": {"HSE06": 7.87, "DD-PBE0": 7.65, "r²SCAN": 9.37, "PBEsol": 7.46, "PBEsol on the mesh": 9.25}, "core's_part_of_a_in_HSE06_MHz": -2.07, "axial_b_MHz": {"HSE06": 2.03, "DD-PBE0": 2.08, "r²SCAN": 2.17, "PBEsol": 2.19, "PBEsol on the mesh": 1.87}, "principal_values_in_HSE06_MHz": [11.9, 5.89, 5.78], "axis_of_b_in_HSE06": "0.97 0.21 0.15"}, {"nucleus": "²⁹Si", "count": 3, "place_Å": "-1.55 -0.89 -2.61", "from_the_nearest_atom_with_the_most_spin_Å": 3.16, "neighbours": "4 C at 1.83 to 1.89 Å", "spin_on_each_atom": {"HSE06": 0.003, "DD-PBE0": 0.004, "r²SCAN": 0.002, "PBEsol": 0.006, "PBEsol on the mesh": 0.005}, "spin_in_its_sphere_in_HSE06": {"s": -0.002, "p": -0.004, "d": 0.005}, "isotropic_a_MHz": {"HSE06": 8.66, "DD-PBE0": 7.73, "r²SCAN": 8.63, "PBEsol": 6.06, "PBEsol on the mesh": 5.96}, "axial_b_MHz": {"HSE06": 0.21, "DD-PBE0": 0.19, "r²SCAN": 0.24, "PBEsol": 0.14, "PBEsol on the mesh": 0.13}, "principal_values_in_HSE06_MHz": [9.09, 8.58, 8.32], "axis_of_b_in_HSE06": "-0.51 -0.29 0.81"}, {"nucleus": "²⁹Si", "count": 3, "place_Å": "-1.53 -0.89 2.51", "from_the_nearest_atom_with_the_most_spin_Å": 3.07, "neighbours": "4 C at 1.82 to 1.90 Å", "spin_on_each_atom": {"HSE06": 0.009, "DD-PBE0": 0.009, "r²SCAN": 0.009, "PBEsol": 0.01, "PBEsol on the mesh": 0.01}, "spin_in_its_sphere_in_HSE06": {"s": 0.002, "p": 0.003, "d": 0.001}, "isotropic_a_MHz": {"HSE06": -7.35, "DD-PBE0": -7.36, "r²SCAN": -8.06, "PBEsol": -7.22, "PBEsol on the mesh": -6.98}, "axial_b_MHz": {"HSE06": -0.66, "DD-PBE0": -0.68, "r²SCAN": -0.69, "PBEsol": -0.69, "PBEsol on the mesh": -0.74}, "principal_values_in_HSE06_MHz": [-8.67, -6.73, -6.64], "axis_of_b_in_HSE06": "0.84 0.48 -0.24"}, {"nucleus": "¹³C", "count": 1, "place_Å": "0.00 0.00 2.12", "from_the_nearest_atom_with_the_most_spin_Å": 2.12, "neighbours": "3 Si at 1.81 to 1.82 Å and 1 Au at 2.12 Å", "spin_on_each_atom": {"HSE06": 0.029, "DD-PBE0": 0.032, "r²SCAN": 0.028, "PBEsol": 0.039, "PBEsol on the mesh": 0.045}, "spin_in_its_sphere_in_HSE06": {"s": -0.001, "p": 0.008}, "isotropic_a_MHz": {"HSE06": -5.14, "DD-PBE0": -4.46, "r²SCAN": -3.56, "PBEsol": -2.94, "PBEsol on the mesh": -2.69}, "core's_part_of_a_in_HSE06_MHz": -0.95, "axial_b_MHz": {"HSE06": -1.24, "DD-PBE0": -1.16, "r²SCAN": -1.39, "PBEsol": -0.98, "PBEsol on the mesh": -0.82}, "principal_values_in_HSE06_MHz": [-7.62, -3.9, -3.9], "axis_of_b_in_HSE06": "0.00 0.00 1.00"}, {"nucleus": "²⁹Si", "count": 6, "place_Å": "-3.09 -0.01 -0.06", "from_the_nearest_atom_with_the_most_spin_Å": 3.09, "neighbours": "4 C at 1.84 to 1.90 Å", "spin_on_each_atom": {"HSE06": 0.019, "DD-PBE0": 0.02, "r²SCAN": 0.017, "PBEsol": 0.023, "PBEsol on the mesh": 0.024}, "spin_in_its_sphere_in_HSE06": {"s": -0.001, "p": -0.003, "d": 0.011}, "isotropic_a_MHz": {"HSE06": 5.6, "DD-PBE0": 4.33, "r²SCAN": 4.84, "PBEsol": 1.4, "PBEsol on the mesh": -0.08}, "axial_b_MHz": {"HSE06": -0.32, "DD-PBE0": -0.33, "r²SCAN": -0.29, "PBEsol": -0.36, "PBEsol on the mesh": -0.34}, "principal_values_in_HSE06_MHz": [5.98, 5.86, 4.97], "axis_of_b_in_HSE06": "-0.58 0.63 0.51"}, {"nucleus": "¹³C", "count": 3, "place_Å": "3.10 -1.79 -3.23", "from_the_nearest_atom_with_the_most_spin_Å": 4.82, "neighbours": "4 Si at 1.88 to 1.89 Å", "spin_on_each_atom": {"HSE06": 0.015, "DD-PBE0": 0.015, "r²SCAN": 0.016, "PBEsol": 0.017, "PBEsol on the mesh": 0.019}, "spin_in_its_sphere_in_HSE06": {"s": 0.001, "p": 0.008}, "isotropic_a_MHz": {"HSE06": 3.26, "DD-PBE0": 3.15, "r²SCAN": 3.75, "PBEsol": 2.86, "PBEsol on the mesh": 2.89}, "core's_part_of_a_in_HSE06_MHz": -0.79, "axial_b_MHz": {"HSE06": 0.89, "DD-PBE0": 0.92, "r²SCAN": 0.97, "PBEsol": 0.99, "PBEsol on the mesh": 1.08}, "principal_values_in_HSE06_MHz": [5.05, 2.42, 2.31], "axis_of_b_in_HSE06": "0.71 -0.41 -0.57"}], "agreement_between_methods": {"about": "Each is against HSE06. The overlap is 1 − Σ|s − s′|/Σ(|s| + |s′|) over all atoms, and is 1 where their spins are the same. The counts and the mean are over the shells above that have a principal value of 5 MHz or more in HSE06, and the mean is of the changes' sizes, in the principal value whose axis lies nearest to that of HSE06's largest.", "DD-PBE0": {"overlap_of_the_atoms'_spins": 0.98, "shells_with_the_same_sign_of_a": "8 of 8", "same_strongest_shell": true, "mean_change_in_the_largest_principal_value_percent": 9}, "r²SCAN": {"overlap_of_the_atoms'_spins": 0.98, "shells_with_the_same_sign_of_a": "8 of 8", "same_strongest_shell": true, "mean_change_in_the_largest_principal_value_percent": 12}, "PBEsol": {"overlap_of_the_atoms'_spins": 0.93, "shells_with_the_same_sign_of_a": "8 of 8", "same_strongest_shell": true, "mean_change_in_the_largest_principal_value_percent": 27}}, "host_crystal": {"space_group": "P6_3mc", "primitive_cell_Å": ["3.0779 0.0000 0.0000", "-1.5390 2.6655 0.0000", "0.0000 0.0000 10.0772"], "supercell_matrix": [[0, 4, 0], [2, -1, -1], [-5, -2, 0]], "nearest_image_Å": 12.3}, "run_times": ["a rough start in PBEsol or PBEsol+U, an HSE06 relaxation, and the couplings in HSE06 and then in the three other methods, and in PBEsol on a mesh, in VASP (160 atoms): 2,829 s on 16 vCPUs (Intel Xeon).", "a rough start in PBEsol or PBEsol+U and an HSE06 relaxation of the other state, in VASP (160 atoms): 6,226 s on 16 vCPUs (Intel Xeon)."]}